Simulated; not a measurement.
{"material": "amorphous La₀.₅Si₀.₅O₁.₀₇N₀.₄₆ on GaN", "family": "amorphous insulators on GaN and silicon carbide", "design": {"channel": "GaN", "host": "La", "guest": "Si", "share": 0.5, "nitrogen": 0.3}, "what": "one periodic stack of amorphous La₀.₅Si₀.₅O₁.₀₇N₀.₄₆ and GaN(0001), with two interfaces", "formula": "Ga120La22H18N142O53Si22", "method": "Quenched from the melt with the learned potential PET-MAD, and partly relaxed in r²SCAN with the channel's inner planes held. The barriers use this stack's line-up, HSE06 edges for the channel, and dielectric-dependent PBE0 edges for the vibrating glass. The channel is two mirrored halves, whose backs are capped with hydrogen and face each other across a gap.", "check_against_measurements": {"summary": "Barriers for holes were compared with 18 photoemission values from three groups, mostly of simple oxides on GaN. A change of insulator within one group's values was 0.63 eV off, against 1.03 eV for predicting no change, but among the metal oxides alone it was hardly better than predicting no change. Barriers for electrons failed the same check (1.6 eV off, no better than no change), and oxynitrides, the interface's own dipole and the other properties are unchecked.", "properties": {"barrier for holes": {"bar": "missed, with an error in a change of 0.63 eV, where 0.5 was allowed and predicting no change gives 1.03", "least_change_taken_as_resolved": "0.65 eV"}}, "failed": {"barrier for electrons": "an error in a change of 1.63 eV, against a bar of 0.50 and 1.60 for predicting no change"}}, "known_limit": "Against 12 measured cases on GaN and SiC, ten of this method's conduction edges were within about 0.8 eV, as often high as low. MgO's was about 3 eV too low, and that of an oxide of Al and Ti 1.5 eV too high. So a change in the barrier for electrons between insulators was no better than predicting none.", "caveats": ["By our own rule, a cell is partly crystallised if its cations' strongest Bragg peak is over half a perfect crystal's. Glassy ones have 0.15 to 0.4 of it, and some lie between.", "The hybrid's gaps of these glasses can miss those of real films by about 2 eV either way. Silica's is 9.9 eV against a measured 8.9 (Afanas'ev and Stesmans, 2000), and MgO's barriers on GaN are 2.3 eV for holes and 0.1 for electrons, against a measured 1.2 and 2.8 (Supardan and colleagues, 2019)."], "against_photoemission": "This very pair wasn't compared. In the check's La₂O₃ on GaN, the barrier for holes is 0.97 eV below one group's measured value. In the check's SiO₂ on GaN, the barrier for holes is within 0.1 eV of the median of 2 series of measurements (whose values span 1.2 eV). Nitrogen moves the valence edge, and this design may miss by another amount.", "quench_ps": 13.8, "partly_crystallised": false, "strongest_bragg_peak_of_the_cations": 0.179, "barriers_ev": {"electrons": 2.195, "holes": -0.38}, "r2scan_gap_at_one_k_point_ev": 1.289, "largest_force_left_ev_angstrom": 0.092, "structure_from_learned_potential": {"lattice_angstrom": [[9.567, 5.524, 0.0], [-9.567, 5.524, 0.0], [0.0, 0.0, 47.256]], "sites_fractional": [["Ga", 0.0117, 0.5111, 0.5964], ["Ga", 0.1691, 0.8411, 0.5955], ["Ga", 0.9978, 0.0003, 0.5927], ["Ga", 0.1767, 0.3515, 0.5956], ["Ga", 0.3392, 0.6731, 0.5891], ["Ga", 0.3399, 0.171, 0.5968], ["Ga", 0.5019, 0.4999, 0.5952], ["Ga", 0.6664, 0.833, 0.5911], ["Ga", 0.5037, 0.0058, 0.5858], ["Ga", 0.6678, 0.3371, 0.5924], ["Ga", 0.8346, 0.6699, 0.5923], ["Ga", 0.8418, 0.171, 0.5955], ["N", 0.1699, 0.6767, 0.5801], ["N", 0.335, 0.0039, 0.5804], ["N", 0.1694, 0.1738, 0.5842], ["N", 0.3393, 0.5041, 0.5789], ["N", 0.5059, 0.8409, 0.5783], ["N", 0.5001, 0.3324, 0.5793], ["N", 0.6663, 0.6656, 0.5791], ["N", 0.8338, 0.0035, 0.5796], ["N", 0.6742, 0.1713, 0.5805], ["N", 0.8408, 0.5038, 0.5819], ["N", 0.0041, 0.8378, 0.5798], ["N", 0.0062, 0.3422, 0.5816], ["Ga", 0.1655, 0.6678, 0.5387], ["Ga", 0.331, 0.0004, 0.5382], ["Ga", 0.1677, 0.1685, 0.54], ["Ga", 0.3342, 0.4989, 0.5382], ["Ga", 0.5011, 0.8331, 0.5368], ["Ga", 0.4993, 0.3332, 0.5388], ["Ga", 0.6658, 0.6651, 0.5383], ["Ga", 0.8336, 0.0009, 0.5384], ["Ga", 0.6701, 0.1693, 0.538], ["Ga", 0.8353, 0.5009, 0.5393], ["Ga", 0.0006, 0.8338, 0.5386], ["Ga", 0.0015, 0.3352, 0.5396], ["N", 0.0, 0.5, 0.5252], ["N", 0.1667, 0.8333, 0.5252], ["N", 0.0, 0.0, 0.5252], ["N", 0.1667, 0.3333, 0.5252], ["N", 0.3333, 0.6667, 0.5252], ["N", 0.3333, 0.1667, 0.5252], ["N", 0.5, 0.5, 0.5252], ["N", 0.6667, 0.8333, 0.5252], ["N", 0.5, 0.0, 0.5252], ["N", 0.6667, 0.3333, 0.5252], ["N", 0.8333, 0.6667, 0.5252], ["N", 0.8333, 0.1667, 0.5252], ["Ga", 0.0, 0.5, 0.4838], ["Ga", 0.1667, 0.8333, 0.4838], ["Ga", 0.0, 0.0, 0.4838], ["Ga", 0.1667, 0.3333, 0.4838], ["Ga", 0.3333, 0.6667, 0.4838], ["Ga", 0.3333, 0.1667, 0.4838], ["Ga", 0.5, 0.5, 0.4838], ["Ga", 0.6667, 0.8333, 0.4838], ["Ga", 0.5, 0.0, 0.4838], ["Ga", 0.6667, 0.3333, 0.4838], ["Ga", 0.8333, 0.6667, 0.4838], ["Ga", 0.8333, 0.1667, 0.4838], ["N", 0.1667, 0.6667, 0.4703], ["N", 0.3333, 1.0, 0.4703], ["N", 0.1667, 0.1667, 0.4703], ["N", 0.3333, 0.5, 0.4703], ["N", 0.5, 0.8333, 0.4703], ["N", 0.5, 0.3333, 0.4703], ["N", 0.6667, 0.6667, 0.4703], ["N", 0.8333, 1.0, 0.4703], ["N", 0.6667, 0.1667, 0.4703], ["N", 0.8333, 0.5, 0.4703], ["N", 0.0, 0.8333, 0.4703], ["N", 1.0, 0.3333, 0.4703], ["Ga", 0.1667, 0.6667, 0.4289], ["Ga", 0.3333, 1.0, 0.4289], ["Ga", 0.1667, 0.1667, 0.4289], ["Ga", 0.3333, 0.5, 0.4289], ["Ga", 0.5, 0.8333, 0.4289], ["Ga", 0.5, 0.3333, 0.4289], ["Ga", 0.6667, 0.6667, 0.4289], ["Ga", 0.8333, 1.0, 0.4289], ["Ga", 0.6667, 0.1667, 0.4289], ["Ga", 0.8333, 0.5, 0.4289], ["Ga", 0.0, 0.8333, 0.4289], ["Ga", 1.0, 0.3333, 0.4289], ["N", 0.0, 0.5, 0.4153], ["N", 0.1667, 0.8333, 0.4153], ["N", 0.0, 0.0, 0.4153], ["N", 0.1667, 0.3333, 0.4153], ["N", 0.3333, 0.6667, 0.4153], ["N", 0.3333, 0.1667, 0.4153], ["N", 0.5, 0.5, 0.4153], ["N", 0.6667, 0.8333, 0.4153], ["N", 0.5, 0.0, 0.4153], ["N", 0.6667, 0.3333, 0.4153], ["N", 0.8333, 0.6667, 0.4153], ["N", 0.8333, 0.1667, 0.4153], ["Ga", 0.0, 0.5, 0.3739], ["Ga", 0.1667, 0.8333, 0.3739], ["Ga", 0.0, 0.0, 0.3739], ["Ga", 0.1667, 0.3333, 0.3739], ["Ga", 0.3333, 0.6667, 0.3739], ["Ga", 0.3333, 0.1667, 0.3739], ["Ga", 0.5, 0.5, 0.3739], ["Ga", 0.6667, 0.8333, 0.3739], ["Ga", 0.5, 0.0, 0.3739], ["Ga", 0.6667, 0.3333, 0.3739], ["Ga", 0.8333, 0.6667, 0.3739], ["Ga", 0.8333, 0.1667, 0.3739], ["N", 0.1667, 0.6667, 0.3604], ["N", 0.3333, 1.0, 0.3604], ["N", 0.1667, 0.1667, 0.3604], ["N", 0.3333, 0.5, 0.3604], ["N", 0.5, 0.8333, 0.3604], ["N", 0.5, 0.3333, 0.3604], ["N", 0.6667, 0.6667, 0.3604], ["N", 0.8333, 1.0, 0.3604], ["N", 0.6667, 0.1667, 0.3604], ["N", 0.8333, 0.5, 0.3604], ["N", 0.0, 0.8333, 0.3604], ["N", 1.0, 0.3333, 0.3604], ["H", 0.3333, 1.0, 0.3388], ["H", 0.1667, 0.1667, 0.3388], ["H", 0.3333, 0.5, 0.3388], ["H", 0.5, 0.8333, 0.3388], ["H", 0.6667, 0.6667, 0.3388], ["H", 0.6667, 0.1667, 0.3388], ["H", 0.8333, 0.5, 0.3388], ["H", 0.0, 0.8333, 0.3388], ["H", 1.0, 0.3333, 0.3388], ["Ga", 0.9959, 0.4946, 0.0027], ["Ga", 0.1641, 0.8266, 0.0026], ["Ga", 0.9934, 0.9874, 0.9975], ["Ga", 0.1611, 0.3274, 1.0], ["Ga", 0.3277, 0.6598, 0.0004], ["Ga", 0.3244, 0.1582, 0.0012], ["Ga", 0.4926, 0.4942, 0.9993], ["Ga", 0.6588, 0.8314, 0.9993], ["Ga", 0.4915, 0.9932, 0.9994], ["Ga", 0.6636, 0.3194, 0.0017], ["Ga", 0.824, 0.6604, 0.0011], ["Ga", 0.8338, 0.161, 0.0017], ["N", 0.163, 0.6604, 0.0142], ["N", 0.3299, 0.9961, 0.0148], ["N", 0.1567, 0.1585, 0.0129], ["N", 0.328, 0.4935, 0.0142], ["N", 0.492, 0.8276, 0.0134], ["N", 0.4967, 0.3272, 0.0118], ["N", 0.6574, 0.6628, 0.0128], ["N", 0.8308, 0.9911, 0.0128], ["N", 0.6631, 0.1544, 0.0146], ["N", 0.8262, 0.4937, 0.0133], ["N", 0.994, 0.8242, 0.014], ["N", 0.9974, 0.3296, 0.0153], ["Ga", 0.167, 0.6661, 0.0556], ["Ga", 0.3339, 0.9999, 0.0556], ["Ga", 0.1645, 0.1654, 0.0546], ["Ga", 0.3326, 0.4992, 0.0551], ["Ga", 0.4992, 0.833, 0.0548], ["Ga", 0.4994, 0.3329, 0.0546], ["Ga", 0.6649, 0.6665, 0.0547], ["Ga", 0.8336, 0.9985, 0.0546], ["Ga", 0.6663, 0.1645, 0.0555], ["Ga", 0.8326, 0.4996, 0.0553], ["Ga", 0.9993, 0.833, 0.0552], ["Ga", 0.0003, 0.3327, 0.0558], ["N", 0.0, 0.5, 0.0685], ["N", 0.1667, 0.8333, 0.0685], ["N", 0.0, 0.0, 0.0685], ["N", 0.1667, 0.3333, 0.0685], ["N", 0.3333, 0.6667, 0.0685], ["N", 0.3333, 0.1667, 0.0685], ["N", 0.5, 0.5, 0.0685], ["N", 0.6667, 0.8333, 0.0685], ["N", 0.5, 0.0, 0.0685], ["N", 0.6667, 0.3333, 0.0685], ["N", 0.8333, 0.6667, 0.0685], ["N", 0.8333, 0.1667, 0.0685], ["Ga", 0.0, 0.5, 0.1099], ["Ga", 0.1667, 0.8333, 0.1099], ["Ga", 0.0, 0.0, 0.1099], ["Ga", 0.1667, 0.3333, 0.1099], ["Ga", 0.3333, 0.6667, 0.1099], ["Ga", 0.3333, 0.1667, 0.1099], ["Ga", 0.5, 0.5, 0.1099], ["Ga", 0.6667, 0.8333, 0.1099], ["Ga", 0.5, 0.0, 0.1099], ["Ga", 0.6667, 0.3333, 0.1099], ["Ga", 0.8333, 0.6667, 0.1099], ["Ga", 0.8333, 0.1667, 0.1099], ["N", 0.1667, 0.6667, 0.1235], ["N", 0.3333, 1.0, 0.1235], ["N", 0.1667, 0.1667, 0.1235], ["N", 0.3333, 0.5, 0.1235], ["N", 0.5, 0.8333, 0.1235], ["N", 0.5, 0.3333, 0.1235], ["N", 0.6667, 0.6667, 0.1235], ["N", 0.8333, 1.0, 0.1235], ["N", 0.6667, 0.1667, 0.1235], ["N", 0.8333, 0.5, 0.1235], ["N", 0.0, 0.8333, 0.1235], ["N", 1.0, 0.3333, 0.1235], ["Ga", 0.1667, 0.6667, 0.1649], ["Ga", 0.3333, 1.0, 0.1649], ["Ga", 0.1667, 0.1667, 0.1649], ["Ga", 0.3333, 0.5, 0.1649], ["Ga", 0.5, 0.8333, 0.1649], ["Ga", 0.5, 0.3333, 0.1649], ["Ga", 0.6667, 0.6667, 0.1649], ["Ga", 0.8333, 1.0, 0.1649], ["Ga", 0.6667, 0.1667, 0.1649], ["Ga", 0.8333, 0.5, 0.1649], ["Ga", 0.0, 0.8333, 0.1649], ["Ga", 1.0, 0.3333, 0.1649], ["N", 0.0, 0.5, 0.1784], ["N", 0.1667, 0.8333, 0.1784], ["N", 0.0, 0.0, 0.1784], ["N", 0.1667, 0.3333, 0.1784], ["N", 0.3333, 0.6667, 0.1784], ["N", 0.3333, 0.1667, 0.1784], ["N", 0.5, 0.5, 0.1784], ["N", 0.6667, 0.8333, 0.1784], ["N", 0.5, 0.0, 0.1784], ["N", 0.6667, 0.3333, 0.1784], ["N", 0.8333, 0.6667, 0.1784], ["N", 0.8333, 0.1667, 0.1784], ["Ga", 0.0, 0.5, 0.2198], ["Ga", 0.1667, 0.8333, 0.2198], ["Ga", 0.0, 0.0, 0.2198], ["Ga", 0.1667, 0.3333, 0.2198], ["Ga", 0.3333, 0.6667, 0.2198], ["Ga", 0.3333, 0.1667, 0.2198], ["Ga", 0.5, 0.5, 0.2198], ["Ga", 0.6667, 0.8333, 0.2198], ["Ga", 0.5, 0.0, 0.2198], ["Ga", 0.6667, 0.3333, 0.2198], ["Ga", 0.8333, 0.6667, 0.2198], ["Ga", 0.8333, 0.1667, 0.2198], ["N", 0.1667, 0.6667, 0.2334], ["N", 0.3333, 1.0, 0.2334], ["N", 0.1667, 0.1667, 0.2334], ["N", 0.3333, 0.5, 0.2334], ["N", 0.5, 0.8333, 0.2334], ["N", 0.5, 0.3333, 0.2334], ["N", 0.6667, 0.6667, 0.2334], ["N", 0.8333, 1.0, 0.2334], ["N", 0.6667, 0.1667, 0.2334], ["N", 0.8333, 0.5, 0.2334], ["N", 0.0, 0.8333, 0.2334], ["N", 1.0, 0.3333, 0.2334], ["H", 0.3333, 1.0, 0.255], ["H", 0.1667, 0.1667, 0.255], ["H", 0.3333, 0.5, 0.255], ["H", 0.5, 0.8333, 0.255], ["H", 0.6667, 0.6667, 0.255], ["H", 0.6667, 0.1667, 0.255], ["H", 0.8333, 0.5, 0.255], ["H", 0.0, 0.8333, 0.255], ["H", 1.0, 0.3333, 0.255], ["O", 0.8634, 0.1831, 0.6338], ["Si", 0.4502, 0.8444, 0.7966], ["O", 0.8082, 0.6093, 0.8281], ["La", 0.0971, 0.4945, 0.7131], ["N", 0.5541, 0.2403, 0.9175], ["N", 0.8005, 0.8064, 0.9124], ["Si", 0.5113, 0.3321, 0.6461], ["La", 0.5995, 0.9898, 0.8665], ["N", 0.1752, 0.0203, 0.6822], ["La", 0.7735, 0.2661, 0.6668], ["Si", 0.4326, 0.7296, 0.7381], ["N", 0.0019, 0.942, 0.9571], ["La", 0.9112, 0.0668, 0.9155], ["La", 0.42, 0.136, 0.7716], ["N", 0.1628, 0.3555, 0.959], ["O", 0.7651, 0.0576, 0.7139], ["O", 0.3337, 0.8601, 0.8691], ["La", 0.3165, 0.243, 0.9168], ["Si", 0.7243, 0.0393, 0.7852], ["Si", 0.5165, 0.6623, 0.8309], ["N", 0.3649, 0.1661, 0.6372], ["O", 0.0113, 0.6108, 0.7998], ["O", 0.963, 0.2691, 0.7471], ["La", 0.2874, 0.0179, 0.8411], ["O", 0.6041, 0.9572, 0.8107], ["La", 0.1758, 0.6575, 0.8392], ["O", 0.9742, 0.7158, 0.9248], ["N", 0.0612, 0.1196, 0.7212], ["O", 0.3563, 0.6782, 0.6269], ["Si", 0.1678, 0.9657, 0.9498], ["N", 0.5565, 0.3663, 0.6802], ["Si", 0.9537, 0.7156, 0.8115], ["O", 0.6742, 0.4753, 0.8864], ["La", 0.91, 0.3342, 0.8679], ["O", 0.6481, 0.3241, 0.6312], ["O", 0.5063, 0.7912, 0.7692], ["O", 0.0973, 0.413, 0.8382], ["O", 0.6658, 0.8116, 0.6303], ["N", 0.6405, 0.087, 0.7606], ["O", 0.0685, 0.5546, 0.6357], ["O", 0.8302, 0.6682, 0.7233], ["O", 0.594, 0.1611, 0.7075], ["O", 0.2839, 0.1192, 0.9627], ["O", 0.7926, 0.6503, 0.9618], ["Si", 0.5928, 0.153, 0.9412], ["Si", 0.5716, 0.9187, 0.9411], ["La", 0.9902, 0.7478, 0.6763], ["O", 0.6573, 0.392, 0.7322], ["Si", 0.8851, 0.7836, 0.9398], ["O", 0.4959, 0.8194, 0.9137], ["Si", 0.5718, 0.2902, 0.883], ["O", 0.8285, 0.0948, 0.8739], ["La", 0.7028, 0.7163, 0.7604], ["N", 0.4123, 0.2589, 0.8698], ["O", 0.8405, 0.7028, 0.6309], ["O", 0.9531, 0.3302, 0.9185], ["O", 0.6204, 0.3161, 0.7925], ["N", 0.162, 0.7515, 0.7062], ["O", 0.615, 0.7738, 0.8549], ["O", 0.3717, 0.9394, 0.6689], ["La", 0.2217, 0.7552, 0.9138], ["Si", 0.2789, 0.01, 0.6561], ["O", 0.8919, 0.185, 0.9641], ["O", 0.1817, 0.8375, 0.9634], ["Si", 0.9405, 0.1743, 0.7187], ["O", 0.2699, 0.6322, 0.7463], ["N", 0.0352, 0.5939, 0.8813], ["O", 0.4325, 0.5187, 0.8491], ["O", 0.1689, 0.8831, 0.6342], ["La", 0.907, 0.7134, 0.8746], ["O", 0.1681, 0.9857, 0.7462], ["Si", 0.0034, 0.3389, 0.9511], ["O", 0.4501, 0.4815, 0.9605], ["Si", 0.8137, 0.5155, 0.722], ["O", 0.5866, 0.6268, 0.8045], ["N", 0.9761, 0.2757, 0.6892], ["O", 0.9507, 0.9734, 0.632], ["Si", 0.1984, 0.0841, 0.7164], ["N", 0.255, 0.1655, 0.8063], ["O", 0.6538, 0.8628, 0.9604], ["La", 0.0749, 0.181, 0.6607], ["O", 0.3344, 0.4954, 0.915], ["O", 0.1916, 0.4065, 0.6362], ["O", 0.4057, 0.7101, 0.819], ["O", 0.6753, 0.0752, 0.9243], ["N", 0.3721, 0.2009, 0.7252], ["Si", 0.3186, 0.5, 0.9491], ["N", 0.4922, 0.9971, 0.9591], ["La", 0.2179, 0.2971, 0.8468], ["Si", 0.5295, 0.2779, 0.7098], ["O", 0.8512, 0.1687, 0.8021], ["O", 0.7924, 0.9468, 0.7731], ["O", 0.872, 0.4911, 0.692], ["O", 0.9285, 0.5177, 0.7445], ["O", 0.3247, 0.6433, 0.9605], ["La", 0.1334, 0.7635, 0.7566], ["N", 0.4641, 0.8737, 0.7171], ["O", 0.2064, 0.9755, 0.9165], ["O", 0.9897, 0.4722, 0.9632], ["O", 0.7909, 0.8, 0.6752], ["N", 0.6545, 0.2373, 0.86], ["La", 0.8163, 0.4715, 0.93], ["N", 0.4956, 0.4683, 0.6338], ["O", 0.1224, 0.1864, 0.8896], ["N", 0.3316, 0.894, 0.7948], ["O", 0.6863, 0.2837, 0.9635], ["N", 0.2936, 0.6367, 0.6783], ["N", 0.0655, 0.8243, 0.8365], ["La", 0.8406, 0.3499, 0.7806], ["Si", 0.8115, 0.828, 0.6418], ["La", 0.0478, 0.075, 0.7752], ["O", 0.5171, 0.6555, 0.7257], ["La", 0.5847, 0.4174, 0.829], ["O", 0.9376, 0.7942, 0.7834], ["Si", 0.2214, 0.569, 0.6451], ["La", 0.5308, 0.6205, 0.671], ["Si", 0.3213, 0.8049, 0.6914], ["Si", 0.615, 0.0407, 0.7257], ["La", 0.5635, 0.6481, 0.8986]]}, "structure_after_r2scan": {"lattice_angstrom": [[9.567, 5.524, 0.0], [-9.567, 5.524, 0.0], [0.0, 0.0, 47.256]], "sites_fractional": [["Ga", 0.0123, 0.5114, 0.5967], ["Ga", 0.169, 0.8414, 0.5957], ["Ga", 0.9987, 0.0017, 0.5928], ["Ga", 0.1772, 0.3527, 0.5957], ["Ga", 0.339, 0.674, 0.5891], ["Ga", 0.3408, 0.1716, 0.5969], ["Ga", 0.5025, 0.5015, 0.5955], ["Ga", 0.6671, 0.8345, 0.5912], ["Ga", 0.5038, 0.0061, 0.5865], ["Ga", 0.6681, 0.3378, 0.5933], ["Ga", 0.8346, 0.6714, 0.593], ["Ga", 0.8412, 0.1715, 0.5951], ["N", 0.1695, 0.6772, 0.5799], ["N", 0.3352, 0.0043, 0.5802], ["N", 0.1703, 0.175, 0.5838], ["N", 0.34, 0.5055, 0.5788], ["N", 0.5064, 0.8417, 0.5781], ["N", 0.5011, 0.3335, 0.5794], ["N", 0.6671, 0.667, 0.5791], ["N", 0.8346, 0.0042, 0.5792], ["N", 0.6734, 0.1723, 0.5802], ["N", 0.841, 0.5051, 0.5822], ["N", 0.0042, 0.8385, 0.5798], ["N", 0.007, 0.3432, 0.5813], ["Ga", 0.1653, 0.6679, 0.5389], ["Ga", 0.3311, 0.0004, 0.5385], ["Ga", 0.1678, 0.1689, 0.5404], ["Ga", 0.3343, 0.4989, 0.5385], ["Ga", 0.5012, 0.8334, 0.537], ["Ga", 0.4996, 0.3334, 0.5391], ["Ga", 0.6659, 0.6652, 0.5386], ["Ga", 0.8337, 0.001, 0.5385], ["Ga", 0.6697, 0.1693, 0.5383], ["Ga", 0.8353, 0.5011, 0.5398], ["Ga", 0.0005, 0.8338, 0.5389], ["Ga", 0.0018, 0.3356, 0.5398], ["N", 0.0, 0.5, 0.5252], ["N", 0.1667, 0.8333, 0.5252], ["N", 0.0, 0.0, 0.5252], ["N", 0.1667, 0.3333, 0.5252], ["N", 0.3333, 0.6667, 0.5252], ["N", 0.3333, 0.1667, 0.5252], ["N", 0.5, 0.5, 0.5252], ["N", 0.6667, 0.8333, 0.5252], ["N", 0.5, 0.0, 0.5252], ["N", 0.6667, 0.3333, 0.5252], ["N", 0.8333, 0.6667, 0.5252], ["N", 0.8333, 0.1667, 0.5252], ["Ga", 0.0, 0.5, 0.4838], ["Ga", 0.1667, 0.8333, 0.4838], ["Ga", 0.0, 0.0, 0.4838], ["Ga", 0.1667, 0.3333, 0.4838], ["Ga", 0.3333, 0.6667, 0.4838], ["Ga", 0.3333, 0.1667, 0.4838], ["Ga", 0.5, 0.5, 0.4838], ["Ga", 0.6667, 0.8333, 0.4838], ["Ga", 0.5, 0.0, 0.4838], ["Ga", 0.6667, 0.3333, 0.4838], ["Ga", 0.8333, 0.6667, 0.4838], ["Ga", 0.8333, 0.1667, 0.4838], ["N", 0.1667, 0.6667, 0.4703], ["N", 0.3333, 1.0, 0.4703], ["N", 0.1667, 0.1667, 0.4703], ["N", 0.3333, 0.5, 0.4703], ["N", 0.5, 0.8333, 0.4703], ["N", 0.5, 0.3333, 0.4703], ["N", 0.6667, 0.6667, 0.4703], ["N", 0.8333, 1.0, 0.4703], ["N", 0.6667, 0.1667, 0.4703], ["N", 0.8333, 0.5, 0.4703], ["N", 0.0, 0.8333, 0.4703], ["N", 1.0, 0.3333, 0.4703], ["Ga", 0.1667, 0.6667, 0.4289], ["Ga", 0.3333, 1.0, 0.4289], ["Ga", 0.1667, 0.1667, 0.4289], ["Ga", 0.3333, 0.5, 0.4289], ["Ga", 0.5, 0.8333, 0.4289], ["Ga", 0.5, 0.3333, 0.4289], ["Ga", 0.6667, 0.6667, 0.4289], ["Ga", 0.8333, 1.0, 0.4289], ["Ga", 0.6667, 0.1667, 0.4289], ["Ga", 0.8333, 0.5, 0.4289], ["Ga", 0.0, 0.8333, 0.4289], ["Ga", 1.0, 0.3333, 0.4289], ["N", 0.0, 0.5, 0.4153], ["N", 0.1667, 0.8333, 0.4153], ["N", 0.0, 0.0, 0.4153], ["N", 0.1667, 0.3333, 0.4153], ["N", 0.3333, 0.6667, 0.4153], ["N", 0.3333, 0.1667, 0.4153], ["N", 0.5, 0.5, 0.4153], ["N", 0.6667, 0.8333, 0.4153], ["N", 0.5, 0.0, 0.4153], ["N", 0.6667, 0.3333, 0.4153], ["N", 0.8333, 0.6667, 0.4153], ["N", 0.8333, 0.1667, 0.4153], ["Ga", 0.0, 0.5, 0.3739], ["Ga", 0.1667, 0.8333, 0.3739], ["Ga", 0.0, 0.0, 0.3739], ["Ga", 0.1667, 0.3333, 0.3739], ["Ga", 0.3333, 0.6667, 0.3739], ["Ga", 0.3333, 0.1667, 0.3739], ["Ga", 0.5, 0.5, 0.3739], ["Ga", 0.6667, 0.8333, 0.3739], ["Ga", 0.5, 0.0, 0.3739], ["Ga", 0.6667, 0.3333, 0.3739], ["Ga", 0.8333, 0.6667, 0.3739], ["Ga", 0.8333, 0.1667, 0.3739], ["N", 0.1667, 0.6667, 0.3604], ["N", 0.3333, 1.0, 0.3604], ["N", 0.1667, 0.1667, 0.3604], ["N", 0.3333, 0.5, 0.3604], ["N", 0.5, 0.8333, 0.3604], ["N", 0.5, 0.3333, 0.3604], ["N", 0.6667, 0.6667, 0.3604], ["N", 0.8333, 1.0, 0.3604], ["N", 0.6667, 0.1667, 0.3604], ["N", 0.8333, 0.5, 0.3604], ["N", 0.0, 0.8333, 0.3604], ["N", 1.0, 0.3333, 0.3604], ["H", 0.3333, 1.0, 0.3388], ["H", 0.1667, 0.1667, 0.3388], ["H", 0.3333, 0.5, 0.3388], ["H", 0.5, 0.8333, 0.3388], ["H", 0.6667, 0.6667, 0.3388], ["H", 0.6667, 0.1667, 0.3388], ["H", 0.8333, 0.5, 0.3388], ["H", 0.0, 0.8333, 0.3388], ["H", 1.0, 0.3333, 0.3388], ["Ga", 0.9973, 0.4957, 0.0024], ["Ga", 0.1656, 0.8278, 0.0022], ["Ga", 0.9954, 0.9889, 0.997], ["Ga", 0.1628, 0.3291, 0.9997], ["Ga", 0.3294, 0.6612, 0.0002], ["Ga", 0.326, 0.1591, 0.001], ["Ga", 0.4941, 0.4955, 0.9992], ["Ga", 0.6603, 0.8331, 0.999], ["Ga", 0.4931, 0.9945, 0.9992], ["Ga", 0.6659, 0.321, 0.0012], ["Ga", 0.826, 0.6623, 0.0007], ["Ga", 0.8355, 0.1622, 0.0012], ["N", 0.1646, 0.6616, 0.0142], ["N", 0.3314, 0.9972, 0.0149], ["N", 0.1584, 0.1599, 0.0129], ["N", 0.3296, 0.4948, 0.0143], ["N", 0.4936, 0.8289, 0.0134], ["N", 0.4985, 0.3283, 0.0119], ["N", 0.6591, 0.6644, 0.0127], ["N", 0.8327, 0.9925, 0.0128], ["N", 0.6651, 0.1559, 0.0145], ["N", 0.8278, 0.4952, 0.0133], ["N", 0.9958, 0.8257, 0.014], ["N", 0.9989, 0.3307, 0.0153], ["Ga", 0.1671, 0.6663, 0.0554], ["Ga", 0.334, 0.0, 0.0554], ["Ga", 0.1645, 0.1656, 0.0544], ["Ga", 0.3326, 0.4993, 0.0549], ["Ga", 0.4993, 0.8332, 0.0546], ["Ga", 0.4997, 0.333, 0.0544], ["Ga", 0.6651, 0.6668, 0.0544], ["Ga", 0.8339, 0.9987, 0.0543], ["Ga", 0.6665, 0.1645, 0.0552], ["Ga", 0.8326, 0.4998, 0.055], ["Ga", 0.9994, 0.8331, 0.0549], ["Ga", 0.0004, 0.3328, 0.0556], ["N", 0.0, 0.5, 0.0685], ["N", 0.1667, 0.8333, 0.0685], ["N", 0.0, 0.0, 0.0685], ["N", 0.1667, 0.3333, 0.0685], ["N", 0.3333, 0.6667, 0.0685], ["N", 0.3333, 0.1667, 0.0685], ["N", 0.5, 0.5, 0.0685], ["N", 0.6667, 0.8333, 0.0685], ["N", 0.5, 0.0, 0.0685], ["N", 0.6667, 0.3333, 0.0685], ["N", 0.8333, 0.6667, 0.0685], ["N", 0.8333, 0.1667, 0.0685], ["Ga", 0.0, 0.5, 0.1099], ["Ga", 0.1667, 0.8333, 0.1099], ["Ga", 0.0, 0.0, 0.1099], ["Ga", 0.1667, 0.3333, 0.1099], ["Ga", 0.3333, 0.6667, 0.1099], ["Ga", 0.3333, 0.1667, 0.1099], ["Ga", 0.5, 0.5, 0.1099], ["Ga", 0.6667, 0.8333, 0.1099], ["Ga", 0.5, 0.0, 0.1099], ["Ga", 0.6667, 0.3333, 0.1099], ["Ga", 0.8333, 0.6667, 0.1099], ["Ga", 0.8333, 0.1667, 0.1099], ["N", 0.1667, 0.6667, 0.1235], ["N", 0.3333, 1.0, 0.1235], ["N", 0.1667, 0.1667, 0.1235], ["N", 0.3333, 0.5, 0.1235], ["N", 0.5, 0.8333, 0.1235], ["N", 0.5, 0.3333, 0.1235], ["N", 0.6667, 0.6667, 0.1235], ["N", 0.8333, 1.0, 0.1235], ["N", 0.6667, 0.1667, 0.1235], ["N", 0.8333, 0.5, 0.1235], ["N", 0.0, 0.8333, 0.1235], ["N", 1.0, 0.3333, 0.1235], ["Ga", 0.1667, 0.6667, 0.1649], ["Ga", 0.3333, 1.0, 0.1649], ["Ga", 0.1667, 0.1667, 0.1649], ["Ga", 0.3333, 0.5, 0.1649], ["Ga", 0.5, 0.8333, 0.1649], ["Ga", 0.5, 0.3333, 0.1649], ["Ga", 0.6667, 0.6667, 0.1649], ["Ga", 0.8333, 1.0, 0.1649], ["Ga", 0.6667, 0.1667, 0.1649], ["Ga", 0.8333, 0.5, 0.1649], ["Ga", 0.0, 0.8333, 0.1649], ["Ga", 1.0, 0.3333, 0.1649], ["N", 0.0, 0.5, 0.1784], ["N", 0.1667, 0.8333, 0.1784], ["N", 0.0, 0.0, 0.1784], ["N", 0.1667, 0.3333, 0.1784], ["N", 0.3333, 0.6667, 0.1784], ["N", 0.3333, 0.1667, 0.1784], ["N", 0.5, 0.5, 0.1784], ["N", 0.6667, 0.8333, 0.1784], ["N", 0.5, 0.0, 0.1784], ["N", 0.6667, 0.3333, 0.1784], ["N", 0.8333, 0.6667, 0.1784], ["N", 0.8333, 0.1667, 0.1784], ["Ga", 0.0, 0.5, 0.2198], ["Ga", 0.1667, 0.8333, 0.2198], ["Ga", 0.0, 0.0, 0.2198], ["Ga", 0.1667, 0.3333, 0.2198], ["Ga", 0.3333, 0.6667, 0.2198], ["Ga", 0.3333, 0.1667, 0.2198], ["Ga", 0.5, 0.5, 0.2198], ["Ga", 0.6667, 0.8333, 0.2198], ["Ga", 0.5, 0.0, 0.2198], ["Ga", 0.6667, 0.3333, 0.2198], ["Ga", 0.8333, 0.6667, 0.2198], ["Ga", 0.8333, 0.1667, 0.2198], ["N", 0.1667, 0.6667, 0.2334], ["N", 0.3333, 1.0, 0.2334], ["N", 0.1667, 0.1667, 0.2334], ["N", 0.3333, 0.5, 0.2334], ["N", 0.5, 0.8333, 0.2334], ["N", 0.5, 0.3333, 0.2334], ["N", 0.6667, 0.6667, 0.2334], ["N", 0.8333, 1.0, 0.2334], ["N", 0.6667, 0.1667, 0.2334], ["N", 0.8333, 0.5, 0.2334], ["N", 0.0, 0.8333, 0.2334], ["N", 1.0, 0.3333, 0.2334], ["H", 0.3333, 1.0, 0.255], ["H", 0.1667, 0.1667, 0.255], ["H", 0.3333, 0.5, 0.255], ["H", 0.5, 0.8333, 0.255], ["H", 0.6667, 0.6667, 0.255], ["H", 0.6667, 0.1667, 0.255], ["H", 0.8333, 0.5, 0.255], ["H", 0.0, 0.8333, 0.255], ["H", 1.0, 0.3333, 0.255], ["O", 0.8544, 0.1805, 0.6329], ["Si", 0.455, 0.848, 0.7959], ["O", 0.8115, 0.6075, 0.8279], ["La", 0.0944, 0.4969, 0.7125], ["N", 0.5579, 0.243, 0.9174], ["N", 0.8022, 0.8072, 0.9122], ["Si", 0.5119, 0.3334, 0.6463], ["La", 0.5993, 0.9914, 0.8656], ["N", 0.1782, 0.0225, 0.6821], ["La", 0.7732, 0.2584, 0.6677], ["Si", 0.4332, 0.7306, 0.7376], ["N", 0.0047, 0.9435, 0.9569], ["La", 0.9113, 0.0679, 0.9147], ["La", 0.4246, 0.141, 0.7712], ["N", 0.1657, 0.3584, 0.9589], ["O", 0.764, 0.0674, 0.7115], ["O", 0.3342, 0.8595, 0.8689], ["La", 0.3186, 0.2451, 0.9168], ["Si", 0.7275, 0.044, 0.7836], ["Si", 0.5199, 0.6658, 0.8306], ["N", 0.3666, 0.1667, 0.637], ["O", 0.014, 0.6133, 0.799], ["O", 0.9609, 0.2762, 0.7451], ["La", 0.2885, 0.0201, 0.8407], ["O", 0.6098, 0.9615, 0.8095], ["La", 0.1786, 0.6594, 0.8381], ["O", 0.9781, 0.7189, 0.9246], ["N", 0.0608, 0.1222, 0.7197], ["O", 0.3544, 0.6838, 0.6266], ["Si", 0.1707, 0.9677, 0.9497], ["N", 0.549, 0.3694, 0.6805], ["Si", 0.9546, 0.7165, 0.811], ["O", 0.6799, 0.4766, 0.8865], ["La", 0.9104, 0.3396, 0.8675], ["O", 0.6491, 0.3242, 0.6319], ["O", 0.508, 0.7914, 0.7685], ["O", 0.0984, 0.4162, 0.8381], ["O", 0.6677, 0.8183, 0.6301], ["N", 0.6404, 0.0897, 0.7595], ["O", 0.0702, 0.5548, 0.6355], ["O", 0.8165, 0.6632, 0.721], ["O", 0.5827, 0.1564, 0.7064], ["O", 0.2867, 0.121, 0.9629], ["O", 0.7969, 0.6528, 0.9617], ["Si", 0.5963, 0.1559, 0.941], ["Si", 0.5734, 0.9211, 0.9409], ["La", 0.9883, 0.7513, 0.6773], ["O", 0.657, 0.3872, 0.7318], ["Si", 0.8881, 0.7857, 0.9394], ["O", 0.4989, 0.8209, 0.9137], ["Si", 0.5731, 0.2919, 0.8829], ["O", 0.8294, 0.1, 0.8736], ["La", 0.7026, 0.7176, 0.7605], ["N", 0.4148, 0.2666, 0.8703], ["O", 0.8394, 0.7078, 0.6312], ["O", 0.9561, 0.3334, 0.9183], ["O", 0.6227, 0.3218, 0.7918], ["N", 0.1622, 0.753, 0.7052], ["O", 0.6204, 0.7764, 0.8546], ["O", 0.3707, 0.9367, 0.6677], ["La", 0.2236, 0.7572, 0.9128], ["Si", 0.2792, 0.0101, 0.6559], ["O", 0.895, 0.1867, 0.9639], ["O", 0.1848, 0.8401, 0.9635], ["Si", 0.9414, 0.1783, 0.7176], ["O", 0.2704, 0.6333, 0.7456], ["N", 0.0369, 0.5958, 0.881], ["O", 0.4317, 0.5223, 0.8487], ["O", 0.1674, 0.8863, 0.6337], ["La", 0.9096, 0.7162, 0.8738], ["O", 0.165, 0.9854, 0.7454], ["Si", 0.0061, 0.3409, 0.9508], ["O", 0.4518, 0.4831, 0.9607], ["Si", 0.8102, 0.5147, 0.7212], ["O", 0.5901, 0.6295, 0.8045], ["N", 0.9819, 0.2794, 0.6876], ["O", 0.953, 0.9789, 0.6317], ["Si", 0.1978, 0.0869, 0.7163], ["N", 0.2552, 0.1661, 0.806], ["O", 0.656, 0.8662, 0.9605], ["La", 0.0846, 0.1819, 0.6617], ["O", 0.3376, 0.5003, 0.9149], ["O", 0.1946, 0.4082, 0.6355], ["O", 0.411, 0.7161, 0.8188], ["O", 0.6775, 0.077, 0.9241], ["N", 0.3695, 0.205, 0.7256], ["Si", 0.3212, 0.5027, 0.9489], ["N", 0.4953, 0.0001, 0.9591], ["La", 0.2185, 0.299, 0.8469], ["Si", 0.5254, 0.2776, 0.7096], ["O", 0.8558, 0.1739, 0.8], ["O", 0.7944, 0.9513, 0.7713], ["O", 0.8692, 0.489, 0.6913], ["O", 0.9287, 0.5273, 0.7438], ["O", 0.3287, 0.6459, 0.9607], ["La", 0.1389, 0.7677, 0.7568], ["N", 0.4643, 0.8734, 0.7164], ["O", 0.2104, 0.9791, 0.9165], ["O", 0.9918, 0.4732, 0.9633], ["O", 0.7949, 0.813, 0.6753], ["N", 0.6509, 0.236, 0.8593], ["La", 0.8215, 0.4748, 0.9288], ["N", 0.499, 0.4707, 0.6338], ["O", 0.1241, 0.1862, 0.8901], ["N", 0.3343, 0.8949, 0.794], ["O", 0.6906, 0.2867, 0.9634], ["N", 0.2951, 0.6365, 0.6781], ["N", 0.0665, 0.8272, 0.8357], ["La", 0.8419, 0.3558, 0.7798], ["Si", 0.8126, 0.8351, 0.642], ["La", 0.05, 0.0742, 0.7757], ["O", 0.5165, 0.6547, 0.7253], ["La", 0.5843, 0.4185, 0.8288], ["O", 0.9351, 0.7925, 0.7829], ["Si", 0.2236, 0.5703, 0.6451], ["La", 0.5373, 0.6191, 0.6731], ["Si", 0.3214, 0.8038, 0.6907], ["Si", 0.6121, 0.0421, 0.7248], ["La", 0.5667, 0.6496, 0.898]]}, "definitions": "The barrier for holes is the channel's valence edge less the insulator's, and that for electrons is the insulator's conduction edge less the channel's. By our own rule, the glass's valence edge passes over one filled level for every 20 anions, which in oxides usually puts it 0.2 to 0.7 eV under the highest, and with nitrogen can put it further. Its conduction edge passes over up to as many empty levels that are spread over fewer than ten atoms.", "run_times": ["r²SCAN and HSE06 on the channel's crystal (4 atoms): 11 s on 16 vCPUs (Intel Xeon).", "melt, quench and vibrations of the glass with PET-MAD, 6 runs (106 atoms): 1,313 to 2,566 s each on 4 vCPUs (AMD EPYC, Intel Xeon).", "r²SCAN relaxation of the glass in the DFT code, 6 runs (106 atoms): 269 to 445 s each on 16 vCPUs (AMD EPYC, Intel Xeon).", "levels of the glass in the DFT code, once with HSE06 and twice with dielectric-dependent PBE0, 6 runs (106 atoms): 243 to 500 s each on 16 vCPUs (AMD EPYC, Intel Xeon).", "melt and quench of the insulator on the channel with PET-MAD, 10 runs (287 atoms): 1,179 to 2,441 s each on 16 vCPUs (AMD EPYC).", "r²SCAN relaxation of the stack in the DFT code, 10 runs (377 atoms): 474 to 2,913 s each on 16 vCPUs (AMD EPYC, Intel Xeon)."]}